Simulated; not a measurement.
{"formula": "ZrO2", "space_group": "Pca2_1", "property": "phonon spectrum", "method": {"name": "harmonic phonons by finite displacements in r²SCAN", "program": "The DFT code for the forces and phonopy 4.13 for the interpolation, with our own scripts for the force constants and sums", "known_error": "In our tests of r²SCAN on insulators without moments, the highest optical frequency at Γ, without any longitudinal shift, was typically 1.3% from the measured one (91 crystals) and the entropy at 298 K 1.2% (62), with nine in ten within about 6 and 4%, but one soft polar mode was 30% too low."}, "notes": ["The force constants are from frozen waves at 8 distinct wavevectors, on a superlattice that is at least 10 Å across.", "The LO–TO splitting is from Born charges and ε∞ found by perturbation theory with r²SCAN.", "The optical frequencies at Γ are without the shift of the longitudinal modes.", "The sums over the modes are given whether or not the crystal survives to each temperature, and leave out anharmonicity and thermal expansion.", "An instability between the calculated wavevectors could be missed, as could a weak one to a uniform strain.", "The Debye temperature is that of a Debye spectrum with the same mean frequency, and can lie far from the usual one, which rests on the sound waves.", "The dispersion's lines are in the reciprocal axes of the conventional cell, and run from Γ up to the wave that doubles the primitive cell. A point with * is interpolated, which is least sure for the lowest branches, and can make a real mode imaginary. At ζ = 0 the longitudinal modes have their shift for that direction.", "Wavevectors q are in the reciprocal axes of the conventional cell.", "The remaining notes are on the crystal's structure and ground state.", "The gap in r²SCAN is typically 20 to 30% too narrow, by our tests."], "structure": {"cell": {"a": 5.287, "b": 5.073, "c": 5.098}, "sites": [["Zr", "4a", 0.0306, 0.2335, 0], ["O", "4a", 0.1341, 0.4322, 0.3584], ["O", "4a", 0.2294, 0.9636, 0.7512]], "relaxed_in": "r²SCAN", "starting_structure": "a calculated one from the Materials Project"}, "values": {"has_imaginary_modes": false, "highest_frequency_cm-1": 792, "optical_frequencies_at_gamma_cm-1": [121, 167, 169, 183, 186, 187, 194, 229, 252, 286, 290, 302, 305, 317, 331, 341, 353, 375, 389, 390, 393, 445, 463, 469, 510, 536, 562, 565, 612, 632, 663, 680, 724], "highest_longitudinal_frequency_at_gamma_cm-1": 792, "frequencies_at_zone_boundary_cm-1": {"q = (0, 1/2, 0)": [97, 118, 121, 135, 160, 193, 196, 220, 244, 249, 260, 265, 267, 273, 280, 284, 286, 322, 334, 347, 384, 386, 429, 448, 467, 490, 496, 514, 519, 551, 553, 602, 669, 682, 710, 790], "q = (1/2, 0, 0)": [106, 106, 130, 130, 170, 170, 198, 198, 234, 234, 255, 255, 272, 272, 286, 286, 342, 342, 378, 378, 397, 397, 418, 418, 464, 464, 475, 475, 569, 569, 615, 615, 670, 670, 716, 716], "q = (0, 0, 1/2)": [109, 109, 111, 111, 172, 172, 219, 219, 230, 230, 242, 242, 290, 290, 291, 291, 316, 316, 369, 369, 376, 376, 428, 428, 479, 479, 502, 502, 565, 565, 586, 586, 687, 687, 702, 702], "q = (1/2, 1/2, 0)": [114, 114, 158, 158, 164, 164, 200, 200, 242, 242, 250, 250, 278, 278, 304, 304, 345, 345, 373, 373, 410, 410, 440, 440, 461, 461, 474, 474, 557, 557, 569, 569, 657, 657, 735, 735], "q = (0, 1/2, 1/2)": [124, 124, 141, 141, 176, 176, 202, 202, 233, 233, 260, 260, 291, 291, 296, 296, 349, 349, 365, 365, 404, 404, 445, 445, 478, 478, 516, 516, 526, 526, 546, 546, 666, 666, 727, 727], "q = (1/2, 1/2, 1/2)": [138, 138, 138, 138, 152, 152, 152, 152, 255, 255, 255, 255, 317, 317, 317, 317, 375, 375, 375, 375, 454, 454, 454, 454, 491, 491, 491, 491, 527, 527, 527, 527, 682, 682, 682, 682], "q = (1/2, 0, 1/2)": [139, 139, 139, 139, 196, 196, 196, 196, 229, 229, 229, 229, 301, 301, 301, 301, 372, 372, 372, 372, 427, 427, 427, 427, 479, 479, 479, 479, 558, 558, 558, 558, 691, 691, 691, 691]}, "dispersion_cm-1": {"(ζ, 0, 0)": {"ζ = 0": [0, 0, 0, 121, 167, 169, 183, 186, 187, 194, 229, 271, 286, 302, 302, 305, 317, 331, 353, 364, 375, 390, 393, 445, 459, 469, 510, 536, 562, 565, 597, 632, 663, 672, 718, 724], "ζ = 1/4*": [58, 68, 121, 147, 159, 161, 178, 189, 198, 214, 244, 275, 280, 286, 301, 315, 334, 335, 352, 368, 379, 386, 400, 438, 456, 466, 494, 517, 565, 569, 601, 628, 665, 671, 716, 721], "ζ = 1/2": [106, 106, 130, 130, 170, 170, 198, 198, 234, 234, 255, 255, 272, 272, 286, 286, 342, 342, 378, 378, 397, 397, 418, 418, 464, 464, 475, 475, 569, 569, 615, 615, 670, 670, 716, 716]}, "(0, ζ, 0)": {"ζ = 0": [0, 0, 0, 121, 167, 169, 183, 186, 194, 194, 252, 273, 286, 291, 305, 306, 317, 341, 343, 353, 375, 389, 393, 445, 463, 469, 492, 536, 562, 565, 612, 632, 657, 663, 680, 792], "ζ = 1/4*": [60, 70, 116, 146, 160, 161, 190, 191, 214, 215, 251, 269, 270, 284, 295, 311, 323, 325, 351, 357, 364, 383, 396, 450, 463, 483, 494, 533, 545, 554, 577, 611, 664, 676, 701, 791], "ζ = 1/2": [97, 118, 121, 135, 160, 193, 196, 220, 244, 249, 260, 265, 267, 273, 280, 284, 286, 322, 334, 347, 384, 386, 429, 448, 467, 490, 496, 514, 519, 551, 553, 602, 669, 682, 710, 790]}, "(0, 0, ζ)": {"ζ = 0": [0, 0, 0, 141, 167, 169, 183, 187, 194, 197, 229, 252, 286, 291, 302, 305, 331, 341, 353, 365, 389, 390, 393, 401, 463, 469, 510, 536, 560, 562, 612, 632, 663, 680, 697, 724], "ζ = 1/4*": [60, 61, 124, 145, 146, 179, 181, 194, 209, 219, 237, 259, 278, 291, 294, 309, 336, 339, 346, 375, 377, 393, 395, 411, 456, 472, 506, 545, 550, 568, 599, 605, 681, 683, 694, 717], "ζ = 1/2": [109, 109, 111, 111, 172, 172, 219, 219, 230, 230, 242, 242, 290, 290, 291, 291, 316, 316, 369, 369, 376, 376, 428, 428, 479, 479, 502, 502, 565, 565, 586, 586, 687, 687, 702, 702]}}, "density_of_states": {"bin_width_cm-1": 40, "percent_of_modes": [0, 1, 3, 9, 8, 7, 8, 9, 6, 9, 5, 7, 6, 6, 5, 1, 4, 5, 2, 0]}, "mean_frequency_cm-1": 373, "mean_frequency_by_element_cm-1": {"Zr": 226, "O": 446}, "debye_temperature_of_the_mean_frequency_K": 715, "widest_gap_cm-1": 0, "zero_point_energy_meV_per_atom": 69.3, "vibrational_free_energy_meV_per_atom": {"50 K": 69, "100 K": 68, "200 K": 61, "298 K": 47, "600 K": -31, "1000 K": -191}, "vibrational_entropy_J_per_K_mol_atoms": {"50 K": 0.6, "100 K": 3.2, "200 K": 10.4, "298 K": 17.1, "600 K": 32.0, "1000 K": 44.1}, "isochoric_heat_capacity_J_per_K_mol_atoms": {"50 K": 1.7, "100 K": 6.5, "200 K": 14.5, "298 K": 18.8, "600 K": 23.1, "1000 K": 24.2}, "isochoric_specific_heat_at_298_K_J_per_g_K": 0.458, "mean_on_site_force_constant_N_per_m": {"Zr": 338, "O": 211}, "rms_displacement_along_one_axis_at_298_K_Å": {"Zr": 0.055, "O": 0.071}, "rms_displacement_along_one_axis_at_0_K_Å": {"Zr": 0.032, "O": 0.053}, "rms_displacement_by_axis_at_298_K_Å": {"Zr": {"a": 0.054, "b": 0.055, "c": 0.056}, "O": {"a": 0.069, "b": 0.07, "c": 0.074}}}, "measured": ["Measured on ZrO2 (phase not stated): heat capacity 18.72 J/(K·mol of atoms) (298 K).", "Measured on ZrO2 (monoclinic, P21/c): heat capacity 56.13 J/(mol K) (300 K).", "Measured on ZrO2 (phase not stated): heat capacity 56.4 J/(mol K) (298 K).", "Measured on ZrO2 (monoclinic, P21/c): highest zone-centre phonon 757 cm⁻¹ (highest Raman-active mode, Raman spectroscopy).", "Measured on ZrO2 (monoclinic, P21/c): highest zone-centre phonon 753 cm⁻¹ (powder, Raman spectroscopy).", "Measured on ZrO2 (baddeleyite, P21/c): standard entropy 16.8 J/(K·mol of atoms) (298 K).", "Measured on ZrO2 (monoclinic, P21/c): standard entropy 50.32 J/(mol K) (298 K).", "Measured on ZrO2 (phase not stated): standard entropy 50.4 J/(mol K), or 16.8 J/(K·mol of atoms) (298 K).", "Measured on ZrO2 (fluorite, Fm-3m): zone-centre LO phonon 680 cm⁻¹."], "ground_state": {"method": "r²SCAN", "program": "dft", "energy_above_hull_meV_per_atom": 17, "magnetic_order": "none"}, "notes_on_the_results": {"notes": ["The zone's boundary is listed only where a wave doubles the cell. The softest mode there has 79% of its kinetic energy on Zr and 21% on O, and moves the atoms mostly along c. O moves furthest.", "The spectrum has no gap wider than 6 cm⁻¹.", "The remaining notes are on the crystal's structure and ground state.", "The crystal lies 17 meV per atom above another structure of this formula, a measured one (COD 2300296) in space group P2_1/c."]}, "run_times": {"this_property": ["r²SCAN single point, 19 runs (12 atoms, 128 k-points): 10 to 53 s each on 4 vCPUs (AMD EPYC), summing to 9.7 min.", "r²SCAN single point, 63 runs (24 atoms): from 9 s to 22 s (both of those: 64 k-points) on 16 vCPUs, summing to 12 min.", "r²SCAN DFPT permittivity and Born charges with their ground state (12 atoms, 72 k-points, 288-point k-mesh for the field's response in a reduced basis): 39 s on 16 vCPUs (AMD EPYC).", "phonopy, phonon spectrum and thermal properties from given force constants (12 atoms): 2 s on 4 vCPUs (AMD EPYC).", "phonopy, phonon density of states from given force constants (12 atoms): 2 s on 4 vCPUs (AMD EPYC).", "phonopy, phonon dispersion from given force constants (12 atoms): 1 s on 4 vCPUs (AMD EPYC).", "Together these used 4.1 vCPU-hours."]}}